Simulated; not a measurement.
{"formula": "Y2Pd4GeSi3", "space_group": "P-4m2", "property": "plasma frequency and Fermi velocity", "method": {"name": "r²SCAN", "program": "The DFT code and BoltzTraP2 26.3.1", "known_error": "In our tests on 28 metals, its plasma frequencies missed the measured ones by 13% in the median and were mostly too high, most of all in the magnets Fe and FeSn, at 1.7 and 2.6 times the measured."}, "notes": ["BoltzTraP2 interpolated the bands from 720 irreducible k-points. The sums over the Fermi surface are at 300 K, without spin–orbit coupling. The plasma frequency is Drude's, unscreened. All electrons are taken to have one mean free path λ, which isn't calculated. Correlations that make electrons heavier are left out."], "values": {"plasma_frequency_eV": 5.09, "rms_fermi_velocity_1e5_m_per_s": 6.1, "resistivity_times_mean_free_path_1e-16_ohm_m2": 12.1, "lowest_plasma_frequency_eV": 3.67, "highest_plasma_frequency_eV": 5.67, "resistivity_times_mean_free_path_along_best_axis_1e-16_ohm_m2": 9.93, "resistivity_times_mean_free_path_along_worst_axis_1e-16_ohm_m2": 21.8}, "structure": {"cell": {"a": 4.169, "c": 10.015}, "sites": [["Y", "2g", 0, 0.5, 0.2497], ["Pd", "1a", 0, 0, 0], ["Pd", "1b", 0.5, 0.5, 0], ["Pd", "2g", 0, 0.5, 0.6325], ["Ge", "1c", 0.5, 0.5, 0.5], ["Si", "1d", 0, 0, 0.5], ["Si", "2g", 0, 0.5, 0.8696]], "relaxed_in": "r²SCAN", "starting_structure": "a calculated one from the Alexandria database"}, "ground_state": {"method": "r²SCAN", "program": "dft", "energy_above_hull_meV_per_atom": 59, "magnetic_order": "none"}, "notes_on_the_results": {"notes": ["The plasma frequency is 5.67 eV in the ab plane and 3.67 along c, with a root mean square of 5.09. On their own k-mesh, these sums have 0.46 states per eV and atom at the Fermi level.", "The resistivity times λ is 9.93 × 10⁻¹⁶ Ω m² in the ab plane and 21.8 along c, with a harmonic mean of 12.1."]}, "run_times": {"this_property": ["r²SCAN single point with band energies (10 atoms, 256 k-points, bands at 56 k-points): 18 s on 4 vCPUs (AMD EPYC).", "r²SCAN single point with band energies, 6 runs (10 atoms, 256 k-points): from 11 s (bands at 126 k-points) to 30 s (bands at 720 k-points) on 16 vCPUs (AMD EPYC), summing to 2.1 min.", "BoltzTraP2, band interpolation and Boltzmann transport, 4 runs (10 atoms): from 5 s (6 bands, 56 irreducible k-points) to 8 s (7 bands, 720 irreducible k-points) on 4 vCPUs (Intel Xeon), summing to 24 s.", "Together these used 36 vCPU-minutes."]}}